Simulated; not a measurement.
{"material": "amorphous B₀.₅Ba₀.₅O₀.₉₁N₀.₂₃ on GaN", "family": "amorphous insulators on GaN and silicon carbide", "design": {"channel": "GaN", "host": "Ba", "guest": "B", "share": 0.5, "nitrogen": 0.2}, "what": "one periodic stack of amorphous B₀.₅Ba₀.₅O₀.₉₁N₀.₂₃ and GaN(0001), with two interfaces", "formula": "Ba28Ga120B28H18N134O58", "method": "Quenched from the melt with the learned potential PET-MAD, and partly relaxed in r²SCAN with the channel's inner planes held. The barriers use this stack's line-up, HSE06 edges for the channel, and dielectric-dependent PBE0 edges for the vibrating glass. The channel is two mirrored halves, whose backs are capped with hydrogen and face each other across a gap.", "check_against_measurements": {"summary": "Barriers for holes were compared with 18 photoemission values from three groups, mostly of simple oxides on GaN. A change of insulator within one group's values was 0.63 eV off, against 1.03 eV for predicting no change, but among the metal oxides alone it was hardly better than predicting no change. Barriers for electrons failed the same check (1.6 eV off, no better than no change), and oxynitrides, the interface's own dipole and the other properties are unchecked.", "properties": {"barrier for holes": {"bar": "missed, with an error in a change of 0.63 eV, where 0.5 was allowed and predicting no change gives 1.03", "least_change_taken_as_resolved": "0.65 eV"}}, "failed": {"barrier for electrons": "an error in a change of 1.63 eV, against a bar of 0.50 and 1.60 for predicting no change"}}, "known_limit": "Against 12 measured cases on GaN and SiC, ten of this method's conduction edges were within about 0.8 eV, as often high as low. MgO's was about 3 eV too low, and that of an oxide of Al and Ti 1.5 eV too high. So a change in the barrier for electrons between insulators was no better than predicting none.", "caveats": ["By our own rule, a cell is partly crystallised if its cations' strongest Bragg peak is over half a perfect crystal's. Glassy ones have 0.15 to 0.4 of it, and some lie between.", "The hybrid's gaps of these glasses can miss those of real films by about 2 eV either way. Silica's is 9.9 eV against a measured 8.9 (Afanas'ev and Stesmans, 2000), and MgO's barriers on GaN are 2.3 eV for holes and 0.1 for electrons, against a measured 1.2 and 2.8 (Supardan and colleagues, 2019)."], "quench_ps": 13.8, "partly_crystallised": false, "strongest_bragg_peak_of_the_cations": 0.168, "barriers_ev": {"electrons": 2.078, "holes": 0.095}, "r2scan_gap_at_one_k_point_ev": 1.325, "largest_force_left_ev_angstrom": 0.213, "structure_from_learned_potential": {"lattice_angstrom": [[9.567, 5.524, 0.0], [-9.567, 5.524, 0.0], [0.0, 0.0, 52.506]], "sites_fractional": [["Ga", 0.9939, 0.5, 0.5349], ["Ga", 0.1736, 0.8404, 0.5353], ["Ga", 0.0009, 0.9993, 0.5379], ["Ga", 0.1678, 0.3241, 0.5338], ["Ga", 0.3405, 0.6673, 0.5387], ["Ga", 0.3322, 0.1686, 0.5325], ["Ga", 0.5008, 0.5054, 0.5254], ["Ga", 0.6623, 0.8337, 0.5336], ["Ga", 0.4976, 0.0014, 0.5341], ["Ga", 0.664, 0.3352, 0.5328], ["Ga", 0.8277, 0.6586, 0.5372], ["Ga", 0.8236, 0.1652, 0.535], ["N", 0.1694, 0.6665, 0.5253], ["N", 0.3335, 0.0021, 0.5205], ["N", 0.1628, 0.1604, 0.5204], ["N", 0.3285, 0.4979, 0.5218], ["N", 0.4963, 0.8345, 0.5223], ["N", 0.4988, 0.336, 0.5212], ["N", 0.67, 0.6712, 0.5213], ["N", 0.8333, 0.0011, 0.5239], ["N", 0.6632, 0.1674, 0.5206], ["N", 0.8318, 0.4988, 0.5205], ["N", 0.9978, 0.8292, 0.5247], ["N", 0.9995, 0.3315, 0.5247], ["Ga", 0.1675, 0.6671, 0.4863], ["Ga", 0.3333, 0.9996, 0.4842], ["Ga", 0.1654, 0.165, 0.4843], ["Ga", 0.3298, 0.5002, 0.4841], ["Ga", 0.4989, 0.8335, 0.4852], ["Ga", 0.4999, 0.3312, 0.4835], ["Ga", 0.6708, 0.6701, 0.4839], ["Ga", 0.8348, 0.0009, 0.4858], ["Ga", 0.6662, 0.1662, 0.4843], ["Ga", 0.8335, 0.5005, 0.4844], ["Ga", 0.9999, 0.8332, 0.4864], ["Ga", 0.9993, 0.333, 0.4857], ["N", 0.0, 0.5, 0.4727], ["N", 0.1667, 0.8333, 0.4727], ["N", 0.0, 0.0, 0.4727], ["N", 0.1667, 0.3333, 0.4727], ["N", 0.3333, 0.6667, 0.4727], ["N", 0.3333, 0.1667, 0.4727], ["N", 0.5, 0.5, 0.4727], ["N", 0.6667, 0.8333, 0.4727], ["N", 0.5, 0.0, 0.4727], ["N", 0.6667, 0.3333, 0.4727], ["N", 0.8333, 0.6667, 0.4727], ["N", 0.8333, 0.1667, 0.4727], ["Ga", 0.0, 0.5, 0.4354], ["Ga", 0.1667, 0.8333, 0.4354], ["Ga", 0.0, 0.0, 0.4354], ["Ga", 0.1667, 0.3333, 0.4354], ["Ga", 0.3333, 0.6667, 0.4354], ["Ga", 0.3333, 0.1667, 0.4354], ["Ga", 0.5, 0.5, 0.4354], ["Ga", 0.6667, 0.8333, 0.4354], ["Ga", 0.5, 0.0, 0.4354], ["Ga", 0.6667, 0.3333, 0.4354], ["Ga", 0.8333, 0.6667, 0.4354], ["Ga", 0.8333, 0.1667, 0.4354], ["N", 0.1667, 0.6667, 0.4232], ["N", 0.3333, 1.0, 0.4232], ["N", 0.1667, 0.1667, 0.4232], ["N", 0.3333, 0.5, 0.4232], ["N", 0.5, 0.8333, 0.4232], ["N", 0.5, 0.3333, 0.4232], ["N", 0.6667, 0.6667, 0.4232], ["N", 0.8333, 1.0, 0.4232], ["N", 0.6667, 0.1667, 0.4232], ["N", 0.8333, 0.5, 0.4232], ["N", 0.0, 0.8333, 0.4232], ["N", 1.0, 0.3333, 0.4232], ["Ga", 0.1667, 0.6667, 0.386], ["Ga", 0.3333, 1.0, 0.386], ["Ga", 0.1667, 0.1667, 0.386], ["Ga", 0.3333, 0.5, 0.386], ["Ga", 0.5, 0.8333, 0.386], ["Ga", 0.5, 0.3333, 0.386], ["Ga", 0.6667, 0.6667, 0.386], ["Ga", 0.8333, 1.0, 0.386], ["Ga", 0.6667, 0.1667, 0.386], ["Ga", 0.8333, 0.5, 0.386], ["Ga", 0.0, 0.8333, 0.386], ["Ga", 1.0, 0.3333, 0.386], ["N", 0.0, 0.5, 0.3738], ["N", 0.1667, 0.8333, 0.3738], ["N", 0.0, 0.0, 0.3738], ["N", 0.1667, 0.3333, 0.3738], ["N", 0.3333, 0.6667, 0.3738], ["N", 0.3333, 0.1667, 0.3738], ["N", 0.5, 0.5, 0.3738], ["N", 0.6667, 0.8333, 0.3738], ["N", 0.5, 0.0, 0.3738], ["N", 0.6667, 0.3333, 0.3738], ["N", 0.8333, 0.6667, 0.3738], ["N", 0.8333, 0.1667, 0.3738], ["Ga", 0.0, 0.5, 0.3365], ["Ga", 0.1667, 0.8333, 0.3365], ["Ga", 0.0, 0.0, 0.3365], ["Ga", 0.1667, 0.3333, 0.3365], ["Ga", 0.3333, 0.6667, 0.3365], ["Ga", 0.3333, 0.1667, 0.3365], ["Ga", 0.5, 0.5, 0.3365], ["Ga", 0.6667, 0.8333, 0.3365], ["Ga", 0.5, 0.0, 0.3365], ["Ga", 0.6667, 0.3333, 0.3365], ["Ga", 0.8333, 0.6667, 0.3365], ["Ga", 0.8333, 0.1667, 0.3365], ["N", 0.1667, 0.6667, 0.3243], ["N", 0.3333, 1.0, 0.3243], ["N", 0.1667, 0.1667, 0.3243], ["N", 0.3333, 0.5, 0.3243], ["N", 0.5, 0.8333, 0.3243], ["N", 0.5, 0.3333, 0.3243], ["N", 0.6667, 0.6667, 0.3243], ["N", 0.8333, 1.0, 0.3243], ["N", 0.6667, 0.1667, 0.3243], ["N", 0.8333, 0.5, 0.3243], ["N", 0.0, 0.8333, 0.3243], ["N", 1.0, 0.3333, 0.3243], ["H", 0.3333, 1.0, 0.3049], ["H", 0.1667, 0.1667, 0.3049], ["H", 0.3333, 0.5, 0.3049], ["H", 0.5, 0.8333, 0.3049], ["H", 0.6667, 0.6667, 0.3049], ["H", 0.6667, 0.1667, 0.3049], ["H", 0.8333, 0.5, 0.3049], ["H", 0.0, 0.8333, 0.3049], ["H", 1.0, 0.3333, 0.3049], ["Ga", 0.003, 0.5081, 0.9988], ["Ga", 0.1704, 0.8336, 0.0006], ["Ga", 0.0007, 0.003, 0.0014], ["Ga", 0.1668, 0.3361, 0.0006], ["Ga", 0.3386, 0.6714, 0.0017], ["Ga", 0.3243, 0.1643, 0.0002], ["Ga", 0.4893, 0.4939, 0.9989], ["Ga", 0.6629, 0.8313, 0.001], ["Ga", 0.507, 0.0035, 0.001], ["Ga", 0.6609, 0.3315, 0.9999], ["Ga", 0.8328, 0.6637, 0.0002], ["Ga", 0.8297, 0.1671, 0.0005], ["N", 0.1698, 0.6677, 0.0127], ["N", 0.3361, 0.0018, 0.0115], ["N", 0.1632, 0.1693, 0.0135], ["N", 0.3311, 0.5019, 0.0132], ["N", 0.5026, 0.8371, 0.0138], ["N", 0.4932, 0.3306, 0.0117], ["N", 0.663, 0.6616, 0.0108], ["N", 0.8308, 0.9984, 0.0119], ["N", 0.6676, 0.1714, 0.0133], ["N", 0.8309, 0.497, 0.012], ["N", 0.0005, 0.8328, 0.0115], ["N", 0.9984, 0.3368, 0.0107], ["Ga", 0.1669, 0.6663, 0.0496], ["Ga", 0.3341, 0.0005, 0.0492], ["Ga", 0.1667, 0.1675, 0.0501], ["Ga", 0.3334, 0.5001, 0.0498], ["Ga", 0.5004, 0.834, 0.0503], ["Ga", 0.4992, 0.3332, 0.0491], ["Ga", 0.6658, 0.6652, 0.0489], ["Ga", 0.8329, 0.9999, 0.0495], ["Ga", 0.6669, 0.1676, 0.0499], ["Ga", 0.8331, 0.4989, 0.0492], ["Ga", 0.0001, 0.833, 0.0493], ["Ga", 0.0, 0.3343, 0.0488], ["N", 0.0, 0.5, 0.0617], ["N", 0.1667, 0.8333, 0.0617], ["N", 0.0, 0.0, 0.0617], ["N", 0.1667, 0.3333, 0.0617], ["N", 0.3333, 0.6667, 0.0617], ["N", 0.3333, 0.1667, 0.0617], ["N", 0.5, 0.5, 0.0617], ["N", 0.6667, 0.8333, 0.0617], ["N", 0.5, 0.0, 0.0617], ["N", 0.6667, 0.3333, 0.0617], ["N", 0.8333, 0.6667, 0.0617], ["N", 0.8333, 0.1667, 0.0617], ["Ga", 0.0, 0.5, 0.0989], ["Ga", 0.1667, 0.8333, 0.0989], ["Ga", 0.0, 0.0, 0.0989], ["Ga", 0.1667, 0.3333, 0.0989], ["Ga", 0.3333, 0.6667, 0.0989], ["Ga", 0.3333, 0.1667, 0.0989], ["Ga", 0.5, 0.5, 0.0989], ["Ga", 0.6667, 0.8333, 0.0989], ["Ga", 0.5, 0.0, 0.0989], ["Ga", 0.6667, 0.3333, 0.0989], ["Ga", 0.8333, 0.6667, 0.0989], ["Ga", 0.8333, 0.1667, 0.0989], ["N", 0.1667, 0.6667, 0.1111], ["N", 0.3333, 1.0, 0.1111], ["N", 0.1667, 0.1667, 0.1111], ["N", 0.3333, 0.5, 0.1111], ["N", 0.5, 0.8333, 0.1111], ["N", 0.5, 0.3333, 0.1111], ["N", 0.6667, 0.6667, 0.1111], ["N", 0.8333, 1.0, 0.1111], ["N", 0.6667, 0.1667, 0.1111], ["N", 0.8333, 0.5, 0.1111], ["N", 0.0, 0.8333, 0.1111], ["N", 1.0, 0.3333, 0.1111], ["Ga", 0.1667, 0.6667, 0.1484], ["Ga", 0.3333, 1.0, 0.1484], ["Ga", 0.1667, 0.1667, 0.1484], ["Ga", 0.3333, 0.5, 0.1484], ["Ga", 0.5, 0.8333, 0.1484], ["Ga", 0.5, 0.3333, 0.1484], ["Ga", 0.6667, 0.6667, 0.1484], ["Ga", 0.8333, 1.0, 0.1484], ["Ga", 0.6667, 0.1667, 0.1484], ["Ga", 0.8333, 0.5, 0.1484], ["Ga", 0.0, 0.8333, 0.1484], ["Ga", 1.0, 0.3333, 0.1484], ["N", 0.0, 0.5, 0.1606], ["N", 0.1667, 0.8333, 0.1606], ["N", 0.0, 0.0, 0.1606], ["N", 0.1667, 0.3333, 0.1606], ["N", 0.3333, 0.6667, 0.1606], ["N", 0.3333, 0.1667, 0.1606], ["N", 0.5, 0.5, 0.1606], ["N", 0.6667, 0.8333, 0.1606], ["N", 0.5, 0.0, 0.1606], ["N", 0.6667, 0.3333, 0.1606], ["N", 0.8333, 0.6667, 0.1606], ["N", 0.8333, 0.1667, 0.1606], ["Ga", 0.0, 0.5, 0.1979], ["Ga", 0.1667, 0.8333, 0.1979], ["Ga", 0.0, 0.0, 0.1979], ["Ga", 0.1667, 0.3333, 0.1979], ["Ga", 0.3333, 0.6667, 0.1979], ["Ga", 0.3333, 0.1667, 0.1979], ["Ga", 0.5, 0.5, 0.1979], ["Ga", 0.6667, 0.8333, 0.1979], ["Ga", 0.5, 0.0, 0.1979], ["Ga", 0.6667, 0.3333, 0.1979], ["Ga", 0.8333, 0.6667, 0.1979], ["Ga", 0.8333, 0.1667, 0.1979], ["N", 0.1667, 0.6667, 0.21], ["N", 0.3333, 1.0, 0.21], ["N", 0.1667, 0.1667, 0.21], ["N", 0.3333, 0.5, 0.21], ["N", 0.5, 0.8333, 0.21], ["N", 0.5, 0.3333, 0.21], ["N", 0.6667, 0.6667, 0.21], ["N", 0.8333, 1.0, 0.21], ["N", 0.6667, 0.1667, 0.21], ["N", 0.8333, 0.5, 0.21], ["N", 0.0, 0.8333, 0.21], ["N", 1.0, 0.3333, 0.21], ["H", 0.3333, 1.0, 0.2295], ["H", 0.1667, 0.1667, 0.2295], ["H", 0.3333, 0.5, 0.2295], ["H", 0.5, 0.8333, 0.2295], ["H", 0.6667, 0.6667, 0.2295], ["H", 0.6667, 0.1667, 0.2295], ["H", 0.8333, 0.5, 0.2295], ["H", 0.0, 0.8333, 0.2295], ["H", 1.0, 0.3333, 0.2295], ["Ba", 0.0791, 0.8329, 0.7125], ["O", 0.5386, 0.5349, 0.7191], ["Ba", 0.1424, 0.05, 0.8769], ["N", 0.3028, 0.502, 0.7872], ["Ba", 0.4701, 0.4495, 0.5885], ["O", 0.7666, 0.253, 0.662], ["Ba", 0.1151, 0.4287, 0.5984], ["Ba", 0.4278, 0.9757, 0.7848], ["O", 0.9375, 0.6628, 0.7507], ["O", 0.3792, 0.6974, 0.9671], ["O", 0.5499, 0.0157, 0.9666], ["N", 0.3172, 0.1536, 0.5699], ["O", 0.816, 0.9705, 0.7838], ["O", 0.2655, 0.1261, 0.9664], ["O", 0.4489, 0.0792, 0.6431], ["B", 0.256, 0.5942, 0.7893], ["N", 0.2989, 0.4584, 0.9261], ["O", 0.6039, 0.1977, 0.8663], ["Ba", 0.5447, 0.0466, 0.6857], ["O", 0.1315, 0.6329, 0.6223], ["O", 0.1345, 0.0463, 0.9277], ["B", 0.3101, 0.023, 0.6516], ["N", 0.5565, 0.2467, 0.7216], ["O", 0.7741, 0.021, 0.8569], ["O", 0.9961, 0.2027, 0.8726], ["O", 0.5637, 0.3285, 0.9225], ["N", 0.9847, 0.7386, 0.8901], ["B", 0.8023, 0.4698, 0.571], ["Ba", 0.6469, 0.3087, 0.6241], ["B", 0.4486, 0.6221, 0.8678], ["O", 0.8529, 0.0055, 0.8986], ["B", 0.6991, 0.9356, 0.7722], ["O", 0.8333, 0.6386, 0.9645], ["N", 0.7802, 0.5866, 0.5706], ["Ba", 0.4504, 0.3844, 0.813], ["B", 0.9422, 0.7043, 0.8625], ["O", 0.938, 0.4836, 0.5696], ["N", 0.4177, 0.7629, 0.6837], ["B", 0.8763, 0.0763, 0.8758], ["O", 0.3888, 0.6742, 0.8801], ["O", 0.6702, 0.1485, 0.8048], ["Ba", 0.0355, 0.0875, 0.7554], ["O", 0.8303, 0.5681, 0.6398], ["B", 0.8128, 0.1713, 0.6494], ["Ba", 0.9864, 0.2696, 0.9264], ["O", 0.7505, 0.1485, 0.5693], ["N", 0.6739, 0.3261, 0.5708], ["O", 0.4971, 0.7177, 0.9283], ["O", 0.3743, 0.0321, 0.8816], ["O", 0.2437, 0.8997, 0.5697], ["O", 0.1281, 0.7086, 0.9257], ["O", 0.059, 0.0553, 0.7108], ["Ba", 0.646, 0.4432, 0.8804], ["O", 0.7458, 0.028, 0.6525], ["B", 0.5196, 0.7431, 0.5824], ["O", 0.8665, 0.803, 0.6419], ["O", 0.6444, 0.8149, 0.5683], ["O", 0.1799, 0.3785, 0.7474], ["O", 0.547, 0.7618, 0.6086], ["Ba", 0.0036, 0.762, 0.6018], ["O", 0.8175, 0.383, 0.7898], ["O", 0.9552, 0.811, 0.8473], ["B", 0.6834, 0.2659, 0.793], ["Ba", 0.8169, 0.0005, 0.6007], ["Ba", 0.0704, 0.0704, 0.6606], ["Ba", 0.8385, 0.2717, 0.8396], ["Ba", 0.7268, 0.807, 0.8248], ["O", 0.7996, 0.4578, 0.9363], ["O", 0.2853, 0.3772, 0.6252], ["B", 0.0559, 0.7191, 0.9074], ["Ba", 0.5705, 0.9582, 0.8883], ["Ba", 0.6738, 0.4981, 0.7564], ["O", 0.2026, 0.9652, 0.6344], ["O", 0.5173, 0.4471, 0.6392], ["N", 0.4957, 0.0635, 0.5696], ["N", 0.2048, 0.6788, 0.7891], ["O", 0.6356, 0.8074, 0.9654], ["O", 0.2687, 0.2724, 0.7752], ["N", 0.0108, 0.5625, 0.9633], ["O", 0.338, 0.0353, 0.7417], ["O", 0.204, 0.2918, 0.5678], ["O", 0.6195, 0.3085, 0.9655], ["B", 0.6545, 0.3641, 0.9415], ["O", 0.8877, 0.5694, 0.8546], ["B", 0.1399, 0.0656, 0.9533], ["Ba", 0.0106, 0.5056, 0.6595], ["O", 0.4358, 0.4689, 0.9648], ["B", 0.6761, 0.0918, 0.9536], ["B", 0.8784, 0.5512, 0.955], ["O", 0.6726, 0.1036, 0.9281], ["B", 0.4515, 0.1404, 0.7329], ["N", 0.3809, 0.6544, 0.5731], ["B", 0.5036, 0.7443, 0.956], ["B", 0.3095, 0.4238, 0.9533], ["B", 0.6415, 0.1805, 0.5705], ["B", 0.1793, 0.1499, 0.5717], ["O", 0.3274, 0.3337, 0.6684], ["Ba", 0.304, 0.2782, 0.7139], ["O", 0.2847, 0.0222, 0.6775], ["O", 0.8064, 0.1542, 0.9656], ["B", 0.351, 0.0425, 0.5708], ["O", 0.8818, 0.6839, 0.6795], ["Ba", 0.8427, 0.8423, 0.9324], ["Ba", 0.6327, 0.4489, 0.6859], ["N", 0.0407, 0.0341, 0.5732], ["Ba", 0.4302, 0.6597, 0.7362], ["Ba", 0.9417, 0.6497, 0.8047], ["Ba", 0.3999, 0.0691, 0.9336], ["B", 0.2495, 0.3836, 0.77], ["B", 0.4612, 0.1516, 0.8678], ["O", 0.1684, 0.6323, 0.7033], ["Ba", 0.6044, 0.7387, 0.6538], ["B", 0.862, 0.6881, 0.6536], ["O", 0.5211, 0.5802, 0.8562], ["N", 0.5791, 0.8914, 0.7611], ["B", 0.2899, 0.6988, 0.6921], ["O", 0.5643, 0.2677, 0.7861], ["O", 0.0127, 0.0155, 0.9661], ["O", 0.181, 0.3476, 0.9652], ["O", 0.687, 0.6, 0.8016], ["Ba", 0.3556, 0.844, 0.6125], ["B", 0.3925, 0.5898, 0.9236], ["Ba", 0.0124, 0.4917, 0.7523], ["B", 0.372, 0.3838, 0.6443], ["O", 0.9238, 0.2387, 0.6326], ["O", 0.4102, 0.2339, 0.8582], ["O", 0.1875, 0.821, 0.9652], ["B", 0.1133, 0.6973, 0.9537]]}, "structure_after_r2scan": {"lattice_angstrom": [[9.567, 5.524, 0.0], [-9.567, 5.524, 0.0], [0.0, 0.0, 52.506]], "sites_fractional": [["Ga", 0.9944, 0.5002, 0.535], ["Ga", 0.1744, 0.8401, 0.5357], ["Ga", 0.0015, 0.0001, 0.5377], ["Ga", 0.1688, 0.3246, 0.534], ["Ga", 0.3422, 0.6672, 0.5387], ["Ga", 0.3328, 0.1681, 0.533], ["Ga", 0.5015, 0.5056, 0.5268], ["Ga", 0.6631, 0.8345, 0.5337], ["Ga", 0.4983, 0.0008, 0.5344], ["Ga", 0.6648, 0.3347, 0.5333], ["Ga", 0.8289, 0.6593, 0.5375], ["Ga", 0.8244, 0.1649, 0.5351], ["N", 0.1702, 0.6667, 0.5253], ["N", 0.3344, 0.0023, 0.5207], ["N", 0.1647, 0.1613, 0.5205], ["N", 0.3293, 0.4976, 0.5217], ["N", 0.4972, 0.8347, 0.5221], ["N", 0.4996, 0.3359, 0.5216], ["N", 0.6703, 0.6713, 0.5216], ["N", 0.8339, 0.0015, 0.5236], ["N", 0.6637, 0.1675, 0.5207], ["N", 0.8318, 0.4983, 0.5206], ["N", 0.9991, 0.8299, 0.5246], ["N", 0.0002, 0.3317, 0.5246], ["Ga", 0.1678, 0.6673, 0.4866], ["Ga", 0.3334, 0.9996, 0.4845], ["Ga", 0.1657, 0.1651, 0.4845], ["Ga", 0.3303, 0.5001, 0.4844], ["Ga", 0.499, 0.8337, 0.4853], ["Ga", 0.5, 0.3316, 0.4839], ["Ga", 0.6704, 0.6697, 0.4843], ["Ga", 0.8347, 0.0009, 0.4859], ["Ga", 0.6661, 0.1662, 0.4845], ["Ga", 0.8335, 0.5004, 0.4846], ["Ga", 0.0002, 0.8332, 0.4866], ["Ga", 0.9994, 0.333, 0.4859], ["N", 0.0, 0.5, 0.4727], ["N", 0.1667, 0.8333, 0.4727], ["N", 0.0, 0.0, 0.4727], ["N", 0.1667, 0.3333, 0.4727], ["N", 0.3333, 0.6667, 0.4727], ["N", 0.3333, 0.1667, 0.4727], ["N", 0.5, 0.5, 0.4727], ["N", 0.6667, 0.8333, 0.4727], ["N", 0.5, 0.0, 0.4727], ["N", 0.6667, 0.3333, 0.4727], ["N", 0.8333, 0.6667, 0.4727], ["N", 0.8333, 0.1667, 0.4727], ["Ga", 0.0, 0.5, 0.4354], ["Ga", 0.1667, 0.8333, 0.4354], ["Ga", 0.0, 0.0, 0.4354], ["Ga", 0.1667, 0.3333, 0.4354], ["Ga", 0.3333, 0.6667, 0.4354], ["Ga", 0.3333, 0.1667, 0.4354], ["Ga", 0.5, 0.5, 0.4354], ["Ga", 0.6667, 0.8333, 0.4354], ["Ga", 0.5, 0.0, 0.4354], ["Ga", 0.6667, 0.3333, 0.4354], ["Ga", 0.8333, 0.6667, 0.4354], ["Ga", 0.8333, 0.1667, 0.4354], ["N", 0.1667, 0.6667, 0.4232], ["N", 0.3333, 1.0, 0.4232], ["N", 0.1667, 0.1667, 0.4232], ["N", 0.3333, 0.5, 0.4232], ["N", 0.5, 0.8333, 0.4232], ["N", 0.5, 0.3333, 0.4232], ["N", 0.6667, 0.6667, 0.4232], ["N", 0.8333, 1.0, 0.4232], ["N", 0.6667, 0.1667, 0.4232], ["N", 0.8333, 0.5, 0.4232], ["N", 0.0, 0.8333, 0.4232], ["N", 1.0, 0.3333, 0.4232], ["Ga", 0.1667, 0.6667, 0.386], ["Ga", 0.3333, 1.0, 0.386], ["Ga", 0.1667, 0.1667, 0.386], ["Ga", 0.3333, 0.5, 0.386], ["Ga", 0.5, 0.8333, 0.386], ["Ga", 0.5, 0.3333, 0.386], ["Ga", 0.6667, 0.6667, 0.386], ["Ga", 0.8333, 1.0, 0.386], ["Ga", 0.6667, 0.1667, 0.386], ["Ga", 0.8333, 0.5, 0.386], ["Ga", 0.0, 0.8333, 0.386], ["Ga", 1.0, 0.3333, 0.386], ["N", 0.0, 0.5, 0.3738], ["N", 0.1667, 0.8333, 0.3738], ["N", 0.0, 0.0, 0.3738], ["N", 0.1667, 0.3333, 0.3738], ["N", 0.3333, 0.6667, 0.3738], ["N", 0.3333, 0.1667, 0.3738], ["N", 0.5, 0.5, 0.3738], ["N", 0.6667, 0.8333, 0.3738], ["N", 0.5, 0.0, 0.3738], ["N", 0.6667, 0.3333, 0.3738], ["N", 0.8333, 0.6667, 0.3738], ["N", 0.8333, 0.1667, 0.3738], ["Ga", 0.0, 0.5, 0.3365], ["Ga", 0.1667, 0.8333, 0.3365], ["Ga", 0.0, 0.0, 0.3365], ["Ga", 0.1667, 0.3333, 0.3365], ["Ga", 0.3333, 0.6667, 0.3365], ["Ga", 0.3333, 0.1667, 0.3365], ["Ga", 0.5, 0.5, 0.3365], ["Ga", 0.6667, 0.8333, 0.3365], ["Ga", 0.5, 0.0, 0.3365], ["Ga", 0.6667, 0.3333, 0.3365], ["Ga", 0.8333, 0.6667, 0.3365], ["Ga", 0.8333, 0.1667, 0.3365], ["N", 0.1667, 0.6667, 0.3243], ["N", 0.3333, 1.0, 0.3243], ["N", 0.1667, 0.1667, 0.3243], ["N", 0.3333, 0.5, 0.3243], ["N", 0.5, 0.8333, 0.3243], ["N", 0.5, 0.3333, 0.3243], ["N", 0.6667, 0.6667, 0.3243], ["N", 0.8333, 1.0, 0.3243], ["N", 0.6667, 0.1667, 0.3243], ["N", 0.8333, 0.5, 0.3243], ["N", 0.0, 0.8333, 0.3243], ["N", 1.0, 0.3333, 0.3243], ["H", 0.3333, 1.0, 0.3049], ["H", 0.1667, 0.1667, 0.3049], ["H", 0.3333, 0.5, 0.3049], ["H", 0.5, 0.8333, 0.3049], ["H", 0.6667, 0.6667, 0.3049], ["H", 0.6667, 0.1667, 0.3049], ["H", 0.8333, 0.5, 0.3049], ["H", 0.0, 0.8333, 0.3049], ["H", 1.0, 0.3333, 0.3049], ["Ga", 0.0022, 0.5076, 0.9987], ["Ga", 0.1712, 0.8332, 0.0006], ["Ga", 0.0012, 0.0035, 0.001], ["Ga", 0.1699, 0.3375, 0.0003], ["Ga", 0.3385, 0.6711, 0.0011], ["Ga", 0.3247, 0.1635, 0.9999], ["Ga", 0.4917, 0.4953, 0.9986], ["Ga", 0.6612, 0.8299, 0.0004], ["Ga", 0.5089, 0.0039, 0.0006], ["Ga", 0.6622, 0.3319, 0.9999], ["Ga", 0.8334, 0.6641, 0.0008], ["Ga", 0.8311, 0.1668, 0.9999], ["N", 0.1697, 0.6671, 0.0127], ["N", 0.3376, 0.0017, 0.0114], ["N", 0.1641, 0.1694, 0.0133], ["N", 0.3334, 0.5031, 0.0131], ["N", 0.5024, 0.837, 0.0136], ["N", 0.4938, 0.3304, 0.0115], ["N", 0.664, 0.6623, 0.0112], ["N", 0.8306, 0.9975, 0.0117], ["N", 0.6695, 0.1718, 0.0131], ["N", 0.8315, 0.4973, 0.0123], ["N", 0.002, 0.8339, 0.0116], ["N", 0.0, 0.3368, 0.0105], ["Ga", 0.1671, 0.6662, 0.0495], ["Ga", 0.3345, 0.0006, 0.0491], ["Ga", 0.1667, 0.1675, 0.0499], ["Ga", 0.3336, 0.5004, 0.0497], ["Ga", 0.5002, 0.834, 0.05], ["Ga", 0.4991, 0.3332, 0.0489], ["Ga", 0.6656, 0.6655, 0.0489], ["Ga", 0.8326, 0.9996, 0.0492], ["Ga", 0.6671, 0.1677, 0.0497], ["Ga", 0.833, 0.4989, 0.0493], ["Ga", 0.0004, 0.8333, 0.0493], ["Ga", 0.0002, 0.3343, 0.0486], ["N", 0.0, 0.5, 0.0617], ["N", 0.1667, 0.8333, 0.0617], ["N", 0.0, 0.0, 0.0617], ["N", 0.1667, 0.3333, 0.0617], ["N", 0.3333, 0.6667, 0.0617], ["N", 0.3333, 0.1667, 0.0617], ["N", 0.5, 0.5, 0.0617], ["N", 0.6667, 0.8333, 0.0617], ["N", 0.5, 0.0, 0.0617], ["N", 0.6667, 0.3333, 0.0617], ["N", 0.8333, 0.6667, 0.0617], ["N", 0.8333, 0.1667, 0.0617], ["Ga", 0.0, 0.5, 0.0989], ["Ga", 0.1667, 0.8333, 0.0989], ["Ga", 0.0, 0.0, 0.0989], ["Ga", 0.1667, 0.3333, 0.0989], ["Ga", 0.3333, 0.6667, 0.0989], ["Ga", 0.3333, 0.1667, 0.0989], ["Ga", 0.5, 0.5, 0.0989], ["Ga", 0.6667, 0.8333, 0.0989], ["Ga", 0.5, 0.0, 0.0989], ["Ga", 0.6667, 0.3333, 0.0989], ["Ga", 0.8333, 0.6667, 0.0989], ["Ga", 0.8333, 0.1667, 0.0989], ["N", 0.1667, 0.6667, 0.1111], ["N", 0.3333, 1.0, 0.1111], ["N", 0.1667, 0.1667, 0.1111], ["N", 0.3333, 0.5, 0.1111], ["N", 0.5, 0.8333, 0.1111], ["N", 0.5, 0.3333, 0.1111], ["N", 0.6667, 0.6667, 0.1111], ["N", 0.8333, 1.0, 0.1111], ["N", 0.6667, 0.1667, 0.1111], ["N", 0.8333, 0.5, 0.1111], ["N", 0.0, 0.8333, 0.1111], ["N", 1.0, 0.3333, 0.1111], ["Ga", 0.1667, 0.6667, 0.1484], ["Ga", 0.3333, 1.0, 0.1484], ["Ga", 0.1667, 0.1667, 0.1484], ["Ga", 0.3333, 0.5, 0.1484], ["Ga", 0.5, 0.8333, 0.1484], ["Ga", 0.5, 0.3333, 0.1484], ["Ga", 0.6667, 0.6667, 0.1484], ["Ga", 0.8333, 1.0, 0.1484], ["Ga", 0.6667, 0.1667, 0.1484], ["Ga", 0.8333, 0.5, 0.1484], ["Ga", 0.0, 0.8333, 0.1484], ["Ga", 1.0, 0.3333, 0.1484], ["N", 0.0, 0.5, 0.1606], ["N", 0.1667, 0.8333, 0.1606], ["N", 0.0, 0.0, 0.1606], ["N", 0.1667, 0.3333, 0.1606], ["N", 0.3333, 0.6667, 0.1606], ["N", 0.3333, 0.1667, 0.1606], ["N", 0.5, 0.5, 0.1606], ["N", 0.6667, 0.8333, 0.1606], ["N", 0.5, 0.0, 0.1606], ["N", 0.6667, 0.3333, 0.1606], ["N", 0.8333, 0.6667, 0.1606], ["N", 0.8333, 0.1667, 0.1606], ["Ga", 0.0, 0.5, 0.1979], ["Ga", 0.1667, 0.8333, 0.1979], ["Ga", 0.0, 0.0, 0.1979], ["Ga", 0.1667, 0.3333, 0.1979], ["Ga", 0.3333, 0.6667, 0.1979], ["Ga", 0.3333, 0.1667, 0.1979], ["Ga", 0.5, 0.5, 0.1979], ["Ga", 0.6667, 0.8333, 0.1979], ["Ga", 0.5, 0.0, 0.1979], ["Ga", 0.6667, 0.3333, 0.1979], ["Ga", 0.8333, 0.6667, 0.1979], ["Ga", 0.8333, 0.1667, 0.1979], ["N", 0.1667, 0.6667, 0.21], ["N", 0.3333, 1.0, 0.21], ["N", 0.1667, 0.1667, 0.21], ["N", 0.3333, 0.5, 0.21], ["N", 0.5, 0.8333, 0.21], ["N", 0.5, 0.3333, 0.21], ["N", 0.6667, 0.6667, 0.21], ["N", 0.8333, 1.0, 0.21], ["N", 0.6667, 0.1667, 0.21], ["N", 0.8333, 0.5, 0.21], ["N", 0.0, 0.8333, 0.21], ["N", 1.0, 0.3333, 0.21], ["H", 0.3333, 1.0, 0.2295], ["H", 0.1667, 0.1667, 0.2295], ["H", 0.3333, 0.5, 0.2295], ["H", 0.5, 0.8333, 0.2295], ["H", 0.6667, 0.6667, 0.2295], ["H", 0.6667, 0.1667, 0.2295], ["H", 0.8333, 0.5, 0.2295], ["H", 0.0, 0.8333, 0.2295], ["H", 1.0, 0.3333, 0.2295], ["Ba", 0.0941, 0.8381, 0.7147], ["O", 0.543, 0.5201, 0.721], ["Ba", 0.145, 0.0333, 0.8767], ["N", 0.3194, 0.4867, 0.7865], ["Ba", 0.4657, 0.4439, 0.5911], ["O", 0.7758, 0.2543, 0.6643], ["Ba", 0.1137, 0.425, 0.5994], ["Ba", 0.464, 0.9679, 0.7818], ["O", 0.9564, 0.6657, 0.7522], ["O", 0.3725, 0.6938, 0.9666], ["O", 0.5542, 0.0171, 0.9664], ["N", 0.3174, 0.152, 0.5701], ["O", 0.8122, 0.9, 0.7821], ["O", 0.2659, 0.12, 0.9662], ["O", 0.4627, 0.0779, 0.6449], ["B", 0.2774, 0.5842, 0.7871], ["N", 0.3069, 0.4613, 0.9264], ["O", 0.6093, 0.1857, 0.8657], ["Ba", 0.5613, 0.0412, 0.6872], ["O", 0.1313, 0.6313, 0.6223], ["O", 0.1355, 0.053, 0.9273], ["B", 0.3249, 0.0246, 0.6537], ["N", 0.6275, 0.2751, 0.7226], ["O", 0.7759, 0.0138, 0.8552], ["O", 0.995, 0.1828, 0.8742], ["O", 0.5648, 0.3122, 0.9221], ["N", 0.9894, 0.7269, 0.8897], ["B", 0.8039, 0.4703, 0.5713], ["Ba", 0.6552, 0.3095, 0.6259], ["B", 0.4392, 0.5842, 0.8737], ["O", 0.8465, 0.9652, 0.8949], ["B", 0.7077, 0.8876, 0.7687], ["O", 0.8319, 0.6396, 0.9653], ["N", 0.7816, 0.5866, 0.5705], ["Ba", 0.4515, 0.3566, 0.8115], ["B", 0.9548, 0.6907, 0.8621], ["O", 0.9397, 0.4843, 0.5696], ["N", 0.4192, 0.7583, 0.6798], ["B", 0.8748, 0.0543, 0.8745], ["O", 0.3767, 0.6226, 0.8893], ["O", 0.7058, 0.1452, 0.8017], ["Ba", 0.989, 0.1082, 0.751], ["O", 0.8312, 0.5711, 0.6407], ["B", 0.8149, 0.175, 0.6491], ["Ba", 0.0107, 0.248, 0.9264], ["O", 0.7523, 0.1481, 0.5689], ["N", 0.6749, 0.3259, 0.5711], ["O", 0.4924, 0.7182, 0.9279], ["O", 0.3811, 0.0186, 0.8817], ["O", 0.2449, 0.8973, 0.57], ["O", 0.135, 0.7064, 0.9261], ["O", 0.0659, 0.0536, 0.7129], ["Ba", 0.6593, 0.4303, 0.8807], ["O", 0.7585, 0.0327, 0.6526], ["B", 0.5236, 0.7408, 0.5823], ["O", 0.8804, 0.809, 0.6442], ["O", 0.6475, 0.8221, 0.5683], ["O", 0.1909, 0.3817, 0.746], ["O", 0.5502, 0.7519, 0.6085], ["Ba", 0.008, 0.7638, 0.6031], ["O", 0.8403, 0.3838, 0.7883], ["O", 0.9737, 0.7982, 0.8463], ["B", 0.7096, 0.2624, 0.7914], ["Ba", 0.82, 0.0015, 0.6013], ["Ba", 0.0864, 0.0745, 0.6616], ["Ba", 0.8494, 0.2668, 0.84], ["Ba", 0.7402, 0.7864, 0.8266], ["O", 0.7971, 0.4709, 0.9347], ["O", 0.2752, 0.3561, 0.6282], ["B", 0.0596, 0.7098, 0.9076], ["Ba", 0.577, 0.9477, 0.8881], ["Ba", 0.6915, 0.5069, 0.7582], ["O", 0.2165, 0.9644, 0.6365], ["O", 0.514, 0.4436, 0.6407], ["N", 0.4972, 0.0624, 0.5695], ["N", 0.2336, 0.675, 0.7849], ["O", 0.6282, 0.8001, 0.9653], ["O", 0.249, 0.2453, 0.7729], ["N", 0.0061, 0.5611, 0.9632], ["O", 0.4081, 0.0536, 0.7393], ["O", 0.2059, 0.2923, 0.5678], ["O", 0.6328, 0.313, 0.9653], ["B", 0.6578, 0.3631, 0.941], ["O", 0.9016, 0.5556, 0.8545], ["B", 0.1408, 0.0659, 0.9531], ["Ba", 0.0132, 0.5107, 0.6609], ["O", 0.4471, 0.4771, 0.9645], ["B", 0.681, 0.0851, 0.953], ["B", 0.8755, 0.5531, 0.955], ["O", 0.6767, 0.086, 0.9273], ["B", 0.5235, 0.1665, 0.7334], ["N", 0.3858, 0.651, 0.5727], ["B", 0.496, 0.7362, 0.955], ["B", 0.3197, 0.431, 0.9528], ["B", 0.6436, 0.1802, 0.5708], ["B", 0.1799, 0.1496, 0.5718], ["O", 0.3318, 0.3278, 0.6717], ["Ba", 0.3235, 0.2523, 0.7177], ["O", 0.3013, 0.0298, 0.6796], ["O", 0.811, 0.1503, 0.965], ["B", 0.3516, 0.0402, 0.5713], ["O", 0.9046, 0.6847, 0.6805], ["Ba", 0.8296, 0.8295, 0.9334], ["Ba", 0.6436, 0.451, 0.6867], ["N", 0.0403, 0.0355, 0.5728], ["Ba", 0.4266, 0.6446, 0.7337], ["Ba", 0.97, 0.6473, 0.8035], ["Ba", 0.3978, 0.056, 0.9336], ["B", 0.252, 0.3694, 0.7687], ["B", 0.4661, 0.1387, 0.8676], ["O", 0.1802, 0.6387, 0.7034], ["Ba", 0.6135, 0.7343, 0.6534], ["B", 0.8747, 0.6921, 0.6551], ["O", 0.5133, 0.5635, 0.8586], ["N", 0.6116, 0.8872, 0.7543], ["B", 0.2964, 0.7006, 0.6903], ["O", 0.5857, 0.2584, 0.7857], ["O", 0.0126, 0.0168, 0.9657], ["O", 0.1916, 0.3488, 0.9653], ["O", 0.6915, 0.5746, 0.8059], ["Ba", 0.3616, 0.8401, 0.6149], ["B", 0.3875, 0.5919, 0.9176], ["Ba", 0.0188, 0.4878, 0.7485], ["B", 0.3692, 0.3743, 0.6471], ["O", 0.9058, 0.2453, 0.6292], ["O", 0.4136, 0.2191, 0.8578], ["O", 0.1889, 0.8174, 0.9655], ["B", 0.1144, 0.6933, 0.954]]}, "definitions": "The barrier for holes is the channel's valence edge less the insulator's, and that for electrons is the insulator's conduction edge less the channel's. By our own rule, the glass's valence edge passes over one filled level for every 20 anions, which in oxides usually puts it 0.2 to 0.7 eV under the highest, and with nitrogen can put it further. Its conduction edge passes over up to as many empty levels that are spread over fewer than ten atoms.", "run_times": ["r²SCAN and HSE06 on the channel's crystal (4 atoms): 11 s on 16 vCPUs (Intel Xeon).", "melt, quench and vibrations of the glass with PET-MAD, 6 runs (111 atoms): 1,633 to 2,477 s each on 4 vCPUs (AMD EPYC).", "r²SCAN relaxation of the glass in the DFT code, 6 runs (111 atoms): 252 to 804 s each on 16 vCPUs (AMD EPYC, Intel Xeon).", "levels of the glass in the DFT code, once with HSE06 and twice with dielectric-dependent PBE0, 6 runs (111 atoms): 382 to 798 s each on 16 vCPUs (Intel Xeon).", "melt and quench of the insulator on the channel with PET-MAD, 10 runs (296 atoms): 1,240 to 1,896 s each on 16 vCPUs (AMD EPYC).", "r²SCAN relaxation of the stack in the DFT code, 10 runs (386 atoms): 571 to 1,729 s each on 16 vCPUs (AMD EPYC, Intel Xeon)."]}